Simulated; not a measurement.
{"formula": "SrCO3", "space_group": "Pnma", "property": "the cohesive energy", "method": {"name": "diffusion Monte Carlo on cohesion, starting from the crystal as relaxed in r²SCAN", "program": "QMCPACK 4.4.0; Quantum ESPRESSO 7.5", "as_run": ["QMCPACK calculated the energy by diffusion Monte Carlo, with the nodes of LDA's orbitals, for the structure that r²SCAN relaxed, and moved no atom."], "by_quantity": ["cohesive energy: diffusion Monte Carlo"], "in_general": "Fixed-node diffusion Monte Carlo on LDA's orbitals with ccECP pseudopotentials, extrapolated from two supercells and two time steps, without vibrations or spin–orbit coupling. In our tests this set-up missed twelve simple crystals' measurements without zero-point energy (Goldzak et al., 2022) by 0.05 eV per atom on average and 0.12 at most. r²SCAN's average was 0.06. This set-up missed some compounds of Ti or later groups' metals by up to 0.8. Quantum ESPRESSO gives the crystal's orbitals and size corrections, and QMCPACK its energy. The free atoms are QMCPACK's on PySCF's orbitals, or PySCF's alone for H, Li, Be, Na and Mg. Our own scripts extrapolate the energies.", "caveats": ["The error is that of the walks' statistics and of the extrapolation from two supercells to an endless crystal, with an allowance for the fixed nodes and the pseudopotentials. That allowance, 0.06 eV per atom, mostly cancels between two forms of one formula. But a run scatters by about 0.02, or about its statistical error where that is larger, and such scatter doesn't cancel."]}, "notes": ["QMCPACK calculated the energy by diffusion Monte Carlo, with the nodes of LDA's orbitals, for the structure that r²SCAN relaxed, and moved no atom.", "The error is that of the walks' statistics and of the extrapolation from two supercells to an endless crystal, with an allowance for the fixed nodes and the pseudopotentials. That allowance, 0.06 eV per atom, mostly cancels between two forms of one formula. But a run scatters by about 0.02, or about its statistical error where that is larger, and such scatter doesn't cancel. The statistical error is a chosen aim, which longer walks would lower."], "structure": {"cell": {"a": 5.992, "b": 5.115, "c": 8.43}, "sites": [["Sr", "4c", 0.2434, 0.25, 0.0837], ["C", "4c", 0.0868, 0.25, 0.7415], ["O", "4c", 0.0962, 0.25, 0.5892], ["O", "8d", 0.0874, 0.0321, 0.8183]], "relaxed_in": "r²SCAN", "starting_structure": "a measured one from the Crystallography Open Database"}, "values": {"cohesive_energy_by_diffusion_Monte_Carlo_in_eV_per_atom": 6.0, "correction_by_diffusion_Monte_Carlo_to_the_cohesive_energy_in_eV_per_atom": -0.05}, "notes_on_the_results": {"notes": ["Cohesive energy by diffusion Monte Carlo: 6.00 ± 0.08 eV per atom, from free atoms with the same pseudopotentials, without zero-point motion.", "r²SCAN itself gives 6.05 eV per atom, so the correction by diffusion Monte Carlo is −0.05 ± 0.08.", "The walks were in supercells of 20 and 60 atoms at a time step of 0.025 Ha⁻¹, and in the smaller at 0.05 too. Their cohesive energies were first corrected in LDA, by +0.076 and −0.001 eV per atom for their k-points, and by −0.355 and −0.118 for their size, after Kwee, Zhang and Krakauer (2008). The extrapolation to an endless crystal then changes the larger's by +0.036, and that to no time step by −0.051. The walks' statistics alone give an error of 0.022."], "on_the_method": {"uncertainty_of_the_calculation": {"cohesive energy": "0.08 eV per atom"}}}, "run_times": {"this_calculation": ["Quantum ESPRESSO, LDA ground states without and with the KZK finite-size correction (20 atoms, 4×4×4 k-mesh, 420 Ry cutoff): 10 min on 32 vCPUs (AMD EPYC)."]}}